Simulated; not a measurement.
{"formula": "K3Ir2H9", "space_group": "P6_3/mmc", "property": "refractive index and optical absorption", "method": {"name": "r²SCAN by independent particles, moved to HSE06's gap, without excitons, local fields, phonons or spin–orbit coupling", "program": "dft", "known_error": "In our tests on 54 crystals with direct gaps over 1.2 eV, it missed the refractive index measured below the gap by 3% on average, while Abbe numbers were about a quarter too high, and absorption near the edge was often only half the measured."}, "notes": ["If p, d or f levels of Ir form a band edge, spin–orbit coupling mixes them, which can brighten a weak or forbidden transition, though not one that parity forbids.", "If this gap lies between the filled and the empty d levels of Ir, excitations within that shell can absorb light far below it.", "The onsets share the error of HSE06's gap. In our tests on nine compounds of Pd, Pt or Ir without moments, none an oxide, fluoride or chloride, HSE06 missed the measured gap by 0.3 eV on average, either way.", "The remaining notes are on the crystal's structure and ground state.", "The gap in r²SCAN is typically 20 to 30% too narrow, by our tests.", "With spin–orbit coupling a gap in r²SCAN is usually too narrow, so it needn't be nearer the real one than the gap without."], "caution": "Some of these results are doubtful; see the notes after them.", "values": {"refractive_index_at_long_wavelengths": 1.81, "electronic_permittivity": 3.27, "refractive_index_at_589_nm": 1.85, "refractive_index_at_589_nm_by_polarisation": {"across c": 1.78, "along c": 1.99}, "birefringence_at_long_wavelengths": 0.184, "birefringence_at_589_nm": 0.206, "abbe_number": 24, "onset_of_direct_absorption_at_1_per_μm_eV": 3.6, "onset_above_band_gap_eV": 0.09, "onset_of_direct_absorption_at_10_per_μm_eV": 5.51, "direct_absorption_at_589_nm_per_μm": 0, "efficiency_of_an_ideal_solar_cell_0.5_μm_thick_by_direct_absorption_percent": 0.9}, "structure": {"cell": {"a": 5.681, "c": 14.492}, "sites": [["K", "2b", 0, 0, 0.25], ["K", "4f", "1/3", "2/3", 0.084], ["Ir", "4f", "1/3", "2/3", 0.6632], ["H", "6h", 0.5281, 0.0562, 0.25], ["H", "12k", 0.2094, 0.4188, 0.5908]], "relaxed_in": "r²SCAN", "starting_structure": "a calculated one from the Alexandria database"}, "ground_state": {"method": "r²SCAN", "program": "dft", "energy_above_hull_meV_per_atom": 0, "magnetic_order": "none"}, "notes_on_the_results": {"notes": ["Every transition is moved up by 0.95 eV, which makes the least direct gap 3.52 eV, as in HSE06. That is also its band gap, to within 0.02 eV.", "The transition across r²SCAN's least direct gap, at M, is weak: its Kane energy 2|p|²/m is 0.03 eV, as a mean over polarisations (0.05 across c and 0.00 along c). That is summed over the 2 transitions within about 0.03 eV of the lowest. The first transition at that point whose mean Kane energy is 1 eV or more lies 1.99 eV higher.", "The polarisations' onsets lie close together: their spread, from where one reaches 1 per μm to where all do, is 0.06 eV.", "Up to 11 eV, the mean ε₂, smoothed by 0.1 eV, has peaks of 0.66 at 4.6 eV, 6.4 at 6.2 eV and 4.3 at 9.1 eV.", "Spin–orbit coupling, which is left out, narrows the least direct gap by 0.06 eV, and may move the onsets by as much."]}, "run_times": {"this_property": ["HSE06 single point with band energies (28 atoms, 32 k-points, bands at 2 k-points): 17 s on 16 vCPUs (AMD EPYC).", "r²SCAN single point with independent-particle optics (28 atoms, 50 k-points, 176 bands, k·p interpolation between the k-points): 99 s on 4 vCPUs (Intel Xeon).", "r²SCAN single point with independent-particle optics (28 atoms, 50 k-points, 1 k-point for the optics, 65 empty bands): 25 s on 4 vCPUs (Intel Xeon).", "Together these used 13 vCPU-minutes."]}}